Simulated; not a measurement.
{"formula": "PdSeO3", "space_group": "C2/m", "property": "point defect", "of": {"defect": "Nd on Pd's site"}, "method": {"name": "HSE06 supercell at one k-point, with the atoms held where r²SCAN+rVV10 left them after a search in PBEsol, and corrected for its size, with the 4f electrons of Nd held in the core, as many as Nd³⁺ has", "program": "VASP 6.6.1, with our DFT code for the band gap and the permittivities, and pydefect 0.10.1 for the correction", "known_error": "This sort of defect wasn't checked systematically, but donors' levels deeper than 0.1 eV were 0.3 eV from measured ones on average, and anion vacancies' 0.5 eV; any level at which the 4f shell of Nd gains or loses an electron is missing, and so is any charge that needs one."}, "notes": ["Charges from +1 to −1 were calculated, in a supercell of 50 atoms whose images lie 9.7 Å apart. There, at one mean-value k-point, away from Γ, VASP relaxed eleven defect structures with PBEsol, and then, with r²SCAN+rVV10, the best at each charge that the defect held. A relaxation stops, often at its first step in the second functional, once it is predicted to gain under 4 meV more in the first or 8 meV in the second, and that gain is counted. One that runs out of steps may have up to 50 meV left. The size correction (after Kumagai and Oba) uses a static permittivity of 5.1 to 7.6 by axis.", "Only the nearest neighbours are listed, so longer bonds may be left out."], "caution": "Some of these results are doubtful; see the notes after them.", "structure": {"cell": {"a": 6.582, "b": 7.082, "c": 7.017, "beta": 117.35}, "sites": [["Pd", "4e", 0.25, 0.25, 0], ["Se", "4i", 0.1691, 0, 0.3556], ["O", "4i", 0.1136, 0, 0.8655], ["O", "8j", 0.2244, 0.3083, 0.7096]], "relaxed_in": "r²SCAN+rVV10", "starting_structure": "a calculated one from the Materials Project"}, "values": {"host_band_gap_eV": 2.19, "stable_charges": [1, 0], "further_charges_may_be_stable": true, "transition_levels": [{"charges": "+1/0", "above_valence_band_eV": 1.51, "below_conduction_band_eV": 0.68}]}, "ground_state": {"method": "r²SCAN+rVV10", "program": "our DFT code", "energy_above_hull_meV_per_atom": 7, "magnetic_order": "none"}, "notes_on_the_results": {"notes": ["VASP then ran HSE06 on two of the defect's structures and on the perfect cell, with the atoms held. Those are the states that were stable in r²SCAN or might become so, and the hybrid hasn't tested any other charge. The valence-band top is the perfect cell's highest level, moved by r²SCAN's step from its k-point to the true top, and the gap of 2.2 eV is HSE06's by our DFT code.", "As the Fermi level rises through the gap, the defect's charge goes from +1 to 0. (+1/0) lies 1.51 eV above the valence-band top and 0.68 eV below the conduction-band bottom. No negative state was found to be stable in the gap (but no starting structure put a second electron into the first one's distortion).", "Counting from the valence-band top, the study from r²SCAN+rVV10's energies, in the same gap, has (+1/0) at 1.54 eV. That study's energy at a charge of 0 isn't plain r²SCAN's, whose self-interaction tends to spread a carrier. The trapped electron's energy is taken from its orbital, as calculated in the same structure without that carrier. Not all of that study's levels are settled.", "At a charge of +1, it has 5 O at 2.27 to 2.50 Å, where Pd had 4 O at 2.01 Å, and lies 0.9 Å off the site. At a charge of 0, with one unpaired electron and 72% of the atoms' spin on one Pd, it has 5 O at 2.27 to 2.45 Å, where Pd had 4 O at 2.01 Å, and lies 1.0 Å off the site.", "With self-interaction taken out, the study in r²SCAN traps an electron 0.65 eV from the conduction-band bottom, at a charge of 0. Methods can differ by half an eV or more on such a carrier, even on one structure.", "The 4f electrons of Nd are held in the core, so any band edge, level or trapping that they would bring is left out. At a charge of −1 the extra electrons spread widely from each of the search's usual starting structures that settled in PBEsol, whose conduction band lies too low. So four distorted starting structures were relaxed again at a k-point where that band lies 0.23 eV higher. None gave a settled structure with those electrons localised in the gap. A DX centre isn't ruled out.", "The remaining notes are on the crystal's structure and ground state.", "In our tests on compounds of Rh, Ir, Pd, Pt or Au with oxygen or a halogen, so narrow a gap in r²SCAN+rVV10 was typically 45 to 65% narrower than HSE06's, which may itself be too wide."]}, "run_times": {"this_property": ["Our DFT code, r²SCAN single point, 2 runs (10 atoms): 7 s (64 k-points) and 10 s (288 k-points) on 4 vCPUs (AMD EPYC).", "Our DFT code, r²SCAN single point with band energies (10 atoms, 144 k-points, bands at 258 k-points): 8 s on 16 vCPUs (AMD EPYC).", "Our DFT code, r²SCAN single point with band energies, 2 runs (10 atoms, 144 k-points): 7 s (bands at 22 k-points) and 11 s (bands at 4 k-points) on 4 vCPUs.", "Our DFT code, HSE06 single point with band energies (10 atoms, 128 k-points, bands at 2 k-points): 52 s on 16 vCPUs (AMD EPYC).", "Our DFT code, r²SCAN DFPT Γ-point phonons, permittivity and Born charges with their ground state (10 atoms, 288 k-points, further k-points of its own for the field's response): 3.7 min on 16 vCPUs (Intel Xeon).", "pydefect, finite-size charge corrections, 20 runs: 2 to 4 s each on 4 vCPUs, summing to 49 s.", "Its runs, timed or not, include those on the perfect crystal, and the semilocal search for the defect's structures."]}}